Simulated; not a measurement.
{"formula": "K6MnF8", "space_group": "Fm-3m", "property": "band gap", "method": {"name": "HSE06, without phonons or spin–orbit coupling", "program": "dft"}, "notes": ["The least direct gap is taken within one spin.", "Excitations within a partly filled d shell can absorb light far below this gap.", "The remaining notes are on the crystal's structure and ground state.", "r²SCAN+U can choose the wrong magnetic order, or give one to a crystal that really has none."], "caution": "The crystal's structure or ground state is in some doubt; see the notes after the results.", "values": {"band_gap_eV": 4.55, "gap_type": "indirect, but nearly direct", "valence_top_at": "X", "conduction_bottom_at": "Γ", "least_direct_gap_eV": 4.56, "least_direct_gap_at": "Γ", "sizes_of_the_largest_moments_within_atomic_spheres_μB": {"Mn": 4.3}}, "structure": {"cell": {"a": 10.476}, "sites": [["K", "24d", 0, 0.25, 0.25], ["Mn", "4a", 0, 0, 0], ["F", "8c", 0.25, 0.25, 0.25], ["F", "24e", 0.2053, 0, 0]], "relaxed_in": "r²SCAN+U (U = 1.7 eV on Mn)", "starting_structure": "a calculated one, made by putting other elements into a structure from the Materials Project or the Crystallography Open Database and relaxing it with the learned potential PET-OMat"}, "ground_state": {"method": "r²SCAN+U", "program": "dft", "energy_above_hull_meV_per_atom": 14, "band_gap_eV": 3.53, "magnetic_order": "ferromagnetic", "kind_of_order_is_decided_in_this_method": false}, "notes_on_the_results": {"notes": ["Both edges belong to the majority spin.", "The remaining notes are on the crystal's structure and ground state.", "The magnetic order is undecided, since the lowest states are too close to rank with confidence. The spins lie 7.4 Å or more apart and hardly couple, so they would be paramagnetic at all but the lowest temperatures.", "The gap depends on the order: in r²SCAN+U and on the same k-points, another state, with opposed spins and no net moment, has a gap that is 0.08 eV wider."], "on_the_method": {"known_error": "We have no test on such salts of divalent manganese, and in our tests on ten ionic halides without moments, to which it gave 4 to 6 eV, HSE06 was 1.1 to 2.6 eV narrower than the measured band gap."}}, "run_times": {"this_property": ["HSE06 single point with band energies (15 atoms, 16 k-points, bands at 2 k-points, spin-polarised): 13 s on 16 vCPUs (AMD EPYC)."]}}